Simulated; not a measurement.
{"fragment": "TaI5", "formula": "TaI5", "covered_by": "Si*, 18 in the cell, or 11.8 a nm²", "face": "TaSi₂(10-12)", "about": "Part of a network of reactions for the thermal atomic layer deposition of TaSi2 on itself. The slab was cut from the crystal at rev-vdW-DF2's lattice (a = 4.800, c = 6.586 Å), and is 7.6 Å thick, with its lowest 52% of atoms held and Si outermost. In rev-vdW-DF2 it had the lowest surface energy of 24 endings of 6 low-index faces that aren't polar, each in its smallest cell, at chemical potentials midway between those of the film's equilibria with its two neighbouring solids. In rev-vdW-DF2's tests of this slab with Cl, CO and an adatom, a finer k-mesh than the energies' moved an energy of adsorption by up to 0.009 eV (0.6%), a wider cell (where the site was the same) by 0.01 eV (0.7%), and more held layers by 0.06 eV (3.8%), where the percentages are of those energies' mean size.", "method": "Plane-wave PAW DFT in our DFT code. rev-vdW-DF2 made the structures and vibrations, from starts that learned potentials proposed, and r²SCAN+rVV10, optB88-vdW and RPBE are single points on those structures. optB88-vdW is close kin to rev-vdW-DF2, so their agreement shows little. RPBE has no dispersion, so it binds large fragments too weakly, to the slab and to each other. A star marks what is adsorbed. Energies are electronic, with no zero-point energy unless they say so. PET-MAD ran with D3 dispersion. The slab is Ta27Si60, with its lowest 45 atoms held, in a cell of 1.53 nm² by 27.5 Å, with a dipole correction. Its k-mesh is 2×2 shifted for structures and 3×3 shifted for energies, which are extrapolated from a Gaussian smearing of 0.2 eV. Each energy had a search for lower electronic states. rev-vdW-DF2's also tested for a magnet, and the other methods have spin only where it found one. In a bond or a structure the slab's atoms are marked (s) and the layer's (l), and z is from the slab's highest atom under the layer alone. Atoms count as bonded within 1.22 times the sum of their covalent radii plus 0.1 Å, and hollows of different stacking aren't told apart. Wavenumbers are with the slab held still, so by the reduced mass the stretch of a bond to one of its atoms is too low, by up to about half where that atom is much the lighter. The layer is held still too, so the stretch of a heavy atom's bond to one of its light atoms can be several times too low. The layer serves as the surface. Its atoms stay near their places in the lowest arrangement found in which all touch the slab, and none of the slab's moves by over about 1.8 Å. Each energy is taken against that layer alone. Whatever the equation names is added to the whole layer. Whether such a layer would form, or last at a process's temperature, isn't tested here.", "the_layer_alone_in_rev-vdW-DF2": {"copies_by_their_bonds": {"Si to 1 Si and 1 Ta": 5, "Si to 3 Si and 1 Ta": 4, "Si to 2 Si and 2 Ta": 4, "Si to 1 Si": 2, "Si to 4 Si and 2 Ta": 1, "Si to 1 Si and 2 Ta": 1, "no bond to the slab": 1}, "contacts_of_bonding_length_between_copies": {"Si–Si": 20}, "it_rebuilds_the_face": "It moves atoms of the slab by up to about 1.6 Å."}, "known_errors": ["Against 9 binding energies of H, O and small molecules on Ru, Rh and Ir, derived from measurements, the mean absolute error was 0.33 eV (29% of the mean size) in rev-vdW-DF2, 0.49 (43%) in r²SCAN+rVV10, 0.33 (29%) in optB88-vdW and 0.29 (25%) in RPBE. In rev-vdW-DF2, all of them were too strong. RPBE's error is mostly that of NH₃ and two alkanes, which it binds too weakly or not at all. In rev-vdW-DF2, 7 differences between them of over 0.2 eV (0.61 on average) were 25% off, and 100% had the right sign. So rev-vdW-DF2 missed our pass mark (0.2 eV and 25%, with differences under 50% off and 85% right in sign). Trends between faces are barely tested. No measured case had a halogen, a precursor or a large ligand, or was on Mo or a compound.", "In all 26 whole reactions that were checked against tabulated enthalpies (of metal halides, carbonyls and RuO₄), all four methods put the way from the gaseous precursor to the film too far uphill, by a mean 1.6 to 1.9 eV a molecule (47% to 57% of the mean size). Their spread doesn't show this error, and how it's shared among the steps is unknown.", "That check is of clean faces. Among spectators only two values were checked, water's binding among O on Ru and CO's barrier to burning among O on Rh (with 0.44 of a layer, against the measured 0.5), and the mean absolute error was 0.18 eV (20% of the mean size) in rev-vdW-DF2, 0.33 (37%) in r²SCAN+rVV10, 0.18 (21%) in optB88-vdW and 0.27 (30%) in RPBE. These are too few for a pass.", "A lower arrangement may exist. A fragment that is no step's reactant has seldom had such a start.", "Of 161 random states and tops on covered faces, a search twice as long from another seed found one lower by over 0.1 eV for 29 (18%), by 1.12 eV at most, and only a higher one for 25. It found one for 1 of the 2 that had none.", "In 14 random cases with no spin in the narrower cells, VASP's r²SCAN+rVV10 gave the saddles' heights over their two ends within 0.008 eV of this program's on average (1.0% of their mean size), and 0.04 eV at worst."], "search": "The learned potential PET-MAD relaxed 112 starts, and then 96 changes to the lowest. The starts brought the free molecule down onto the layer, and as that could bond its centre to the surface, 72 more were docked. Another learned potential relaxed the lowest again, with more starts. DFT relaxed 5 of the proposed structures.", "reaction": "TaI5(g) → TaI5*", "its_energy_eV": {"covered": {"rev-vdW-DF2": -2.15, "r²SCAN+rVV10": -2.45, "optB88-vdW": -2.07, "RPBE": 0.02, "range": "2.47 eV, 148% of their mean size (0.38 eV without RPBE)", "signs": "too near zero to tell"}, "clean": {"rev-vdW-DF2": -2.84, "r²SCAN+rVV10": -2.9, "optB88-vdW": -2.61, "RPBE": -0.81}}, "rise_from_the_clean_face_eV": {"rev-vdW-DF2": 0.69, "r²SCAN+rVV10": 0.45, "optB88-vdW": 0.54, "RPBE": 0.83, "range": "0.38 eV, 61% of their mean size (0.24 eV without RPBE)", "signs": "agree"}, "in_rev-vdW-DF2": {"bonded": "Ta to 2 Si; I to 1 Si (×3)", "bonded_on_the_clean_face": "Ta to 5 Si and 2 Ta; I to 1 Si (×2); I to 1 Ta (×2)", "bonds_to_the_slab_Å": {"Ta1–Si(l)": [2.6, 2.67], "I2–Si(l)": [3.03], "I5–Si(l)": [2.57], "I6–Si(l)": [2.7]}, "own_bonds_Å": {"Ta1–I2": 2.8, "Ta1–I3": 2.82, "Ta1–I4": 2.73, "Ta1–I5": 3.09, "Ta1–I6": 2.94}, "bader_charge_e": -0.42, "bader_charges_e": {"Ta1": 1.4, "I2": -0.38, "I3": -0.43, "I4": -0.37, "I5": -0.34, "I6": -0.3}, "work_function_eV": {"the_layer_alone": 4.92, "with_it": 5.05}, "moment_of_the_cell_μB": 0.29, "structure_Å": "Ta1 0.00 0.00 2.38; I2 -2.57 -0.19 3.47; I3 0.89 0.04 5.05; I4 0.60 2.66 2.23; I5 -0.05 -2.97 3.23; I6 2.89 -0.47 2.10; Si(l) 0.36 -1.09 -0.04; Si(l) -1.82 0.86 0.73; Si(l) -1.40 -4.15 1.40; Si(l) 3.16 0.25 -0.49"}, "doubts": ["Some of these results are doubtful; see the notes after them."], "notes_on_the_results": {"doubts": ["In rev-vdW-DF2 3 of 5 starts of TaI5* didn't stay as they were. The lowest of those became TaI4* + I*, 0.31 eV below the given state, which may be short-lived.", "In rev-vdW-DF2 1 of 5 starts of TaI5* on the clean face didn't stay as they were. The lowest of those became TaI4* + I*, 0.22 eV above the given state, which may be short-lived."]}, "run_times": ["a search for a fragment's layers with the learned potential PET-MAD (120 atoms): 3,167 s on 16 vCPUs (AMD EPYC).", "anneals by molecular dynamics, and relaxations with a learned potential, and not DFT (105 atoms): 94 s on one shared H100.", "relaxations with a learned potential, and not DFT, 2 runs (105 to 111 atoms): 2 to 12 s each on one shared H100.", "rev-vdW-DF2 relaxation of a slab in our DFT code, 10 runs (105 to 111 atoms): 73 to 475 s each on 16 vCPUs (AMD EPYC, Intel Xeon).", "rev-vdW-DF2 single point on a slab in our DFT code, with a search for lower electronic states, 4 runs (105 to 111 atoms): 32 to 478 s each on 16 vCPUs (AMD EPYC).", "a search for a fragment's poses with the learned potential PET-MAD (111 atoms): 1,455 s on 16 vCPUs (Intel Xeon).", "r²SCAN+rVV10 single point on a slab in our DFT code, with a search for lower electronic states (105 atoms): 628 s on 16 vCPUs (Intel Xeon).", "optB88-vdW single point on a slab in our DFT code, with a search for lower electronic states (105 atoms): 74 s on 16 vCPUs (AMD EPYC).", "RPBE single point on a slab in our DFT code, with a search for lower electronic states (105 atoms): 79 s on 16 vCPUs (AMD EPYC).", "rev-vdW-DF2 single point on a slab in our DFT code, with a search for lower electronic states (111 atoms): 375 s on 32 vCPUs (AMD EPYC).", "rev-vdW-DF2 force constants of an adsorbate by finite differences in our DFT code (111 atoms): 1,596 s on 16 vCPUs (AMD EPYC).", "r²SCAN+rVV10 single point on a slab in our DFT code, with a search for lower electronic states (111 atoms): 280 s on 32 vCPUs (AMD EPYC).", "optB88-vdW single point on a slab in our DFT code, with a search for lower electronic states (111 atoms): 357 s on 32 vCPUs (AMD EPYC).", "RPBE single point on a slab in our DFT code, with a search for lower electronic states (111 atoms): 301 s on 32 vCPUs (Intel Xeon)."]}